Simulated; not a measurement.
{"formula": "WOCl4", "space_group": "I4", "property": "relaxed structure and ground state", "method": {"name": "optB88-vdW", "program": "VASP 6.6.1", "in_general": "The crystal is relaxed with density functional theory in VASP, a plane-wave PAW code, using optB88-vdW, a nonlocal van der Waals functional, with spin. DFT starts from a learned potential's guess (PET-MAD or PET-OMat) where that lies near the starting structure, and from the starting structure too where the guess goes far. A few collinear magnetic orders are tried wherever a moment survives, and the relaxation keeps the starting symmetry unless such an order lowers it. All this is at 0 K, for perfectly ordered crystals, without zero-point energy, spin–orbit coupling or a Hubbard U. VASP gives the energies, forces and stresses, and our own optimiser moves the atoms and the cell, with the stress corrected for the finite cutoff."}, "structure": {"cell": {"a": 8.462, "c": 3.905}, "sites": [["W", "2a", 0, 0, 0], ["O", "2a", 0, 0, 0.4504], ["Cl", "8c", 0.071, 0.7383, 0.9314]], "relaxed_in": "optB88-vdW", "starting_structure": "a measured one from the Crystallography Open Database", "before_relaxation": {"space_group": "I4", "cell": {"a": 8.48, "c": 3.995}, "sites": [["W", "2a", 0, 0, 0], ["O", "2a", 0, 0, 0.455], ["Cl", "8c", 0.0669, 0.7416, 0.9211]]}}, "values": {"volume_Å3_per_atom": 23.3, "density_g_per_cm3": 4.06, "formation_energy_eV_per_atom": -1.448, "band_gap_eV": 1.81, "least_direct_gap_eV": 1.9, "magnetic_order": "none"}, "measured": ["Measured at an unlisted temperature: a = 8.480 Å and c = 3.995 Å (Hess and Hartung, Zeitschrift für anorganische und allgemeine Chemie 344, 157, 1966; COD 1537407). The relaxed volume is 2.7% smaller. In the measured cell, the relaxed fractional coordinates put every atom within 0.05 Å of its measured place."], "notes_on_the_results": {"notes": ["Relaxed WOCl₄: space group I4, 6 atoms in the primitive cell, 23.30 Å³ per atom, 4.06 g/cm³", "Neighbours: W has 2 O at 1.76 and 2.15 Å and 4 Cl at 2.31 Å [WO₂Cl₄ octahedron, uneven bonds, angles 83 to 97°]. O has 2 W at 1.76 and 2.15 Å (180° apart). Cl has 1 W at 2.31 Å. The shortest W–W distance is 3.90 Å.", "The strongest bonds, judged by their lengths, form chains, and the shortest contact between those is Cl–Cl at 3.56 Å.", "Formation energy: −1.448 eV per atom, from bcc W (space group Im-3m), O₂ molecules and Cl₂ molecules.", "Magnetism: no moments survive from a start with parallel spins.", "Band gap (optB88-vdW): 1.81 eV, indirect, from a point near k = (0.01, 0.66, 0.01) to Γ. The least direct gap is 1.90 eV, at Γ. Here k is in the reciprocal axes of the conventional cell."]}, "run_times": {"this_calculation": ["VASP, optB88-vdW single point (6 atoms, 45 k-points, spin-polarised, light settings): 35 s on 16 vCPUs (Intel Xeon).", "The learned potential PET-OMat, finite-difference Hessian to precondition DFT's relaxation, 2 runs (6 atoms): 11 s each on 4 vCPUs (AMD EPYC).", "VASP, optB88-vdW relaxation, 2 runs (6 atoms): 2.2 min (45 k-points, 7 steps) and 2.3 min (160 k-points, 3 steps) on 16 vCPUs.", "VASP, optB88-vdW single point with band energies (6 atoms, 81 k-points, bands at 113 k-points): 73 s on 16 vCPUs (Intel Xeon).", "Together these used 1.7 vCPU-hours."]}}